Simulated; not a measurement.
{"formula": "K2Pt(SeO3)2", "space_group": "C2/m", "property": "electric field gradients and quadrupole couplings", "method": {"name": "r²SCAN+rVV10", "program": "dft", "known_error": "In our tests on 74 crystals, 83 quadrupole couplings of various elements lay typically 10% from the measured ones, and within 25% four times in five, though small ones can be far off."}, "notes": ["The gradients are for atoms at rest. Vzz is the tensor's principal value of largest size. A coupling is the size of eQVzz/h, for the isotope's tabulated quadrupole moment Q (Stone, IAEA, INDC(NDS)-0833, 2021). A site's number counts its element's sites in the structure's order.", "Spin–orbit coupling is left out, which can move the gradients at and beside Pt. In our tests it moved some heavy elements' by next to nothing, and Bi's in Bi₂Se₃ by over half.", "The remaining notes are on the crystal's structure and ground state.", "In our tests on compounds of Rh, Ir, Pd, Pt or Au with oxygen or a halogen, the gap in r²SCAN+rVV10 was typically 30 to 50% narrower than HSE06's, which may itself be too wide."], "caution": "Some of these results are doubtful; see the notes after them.", "values": {"sites": {"K": {"Vzz_1e21_V_per_m2": 1.98, "asymmetry": 0.39, "Vzz_axis": "at 15° to its shortest bond (to O)", "isotope": "39K", "quadrupole_coupling_size_MHz": 2.88, "highest_NQR_line_MHz": 1.48}, "Pt": {"Vzz_1e21_V_per_m2": null}, "Se": {"Vzz_1e21_V_per_m2": -35.7, "asymmetry": 0.0}, "O1": {"Vzz_1e21_V_per_m2": 13.5, "asymmetry": 0.26, "isotope": "17O", "quadrupole_coupling_size_MHz": 8.34, "highest_NQR_line_MHz": 2.47}, "O2": {"Vzz_1e21_V_per_m2": 14.3, "asymmetry": 0.56, "isotope": "17O", "quadrupole_coupling_size_MHz": 8.86, "highest_NQR_line_MHz": 2.52}}}, "structure": {"cell": {"a": 11.919, "b": 5.24, "c": 7.503, "beta": 125.6}, "sites": [["K", "4i", 0.194, 0, 0.791], ["Pt", "2a", 0, 0, 0], ["Se", "4i", 0.4244, 0, 0.6581], ["O", "4i", 0.4041, 0, 0.2018], ["O", "8j", 0.1192, 0.2474, 0.2445]], "relaxed_in": "r²SCAN+rVV10", "starting_structure": "a calculated one from the Alexandria database"}, "ground_state": {"method": "r²SCAN+rVV10", "program": "dft", "energy_above_hull_meV_per_atom": 106, "magnetic_order": "none"}, "notes_on_the_results": {"notes": ["In 10²¹ V/m², Vzz comes out as −3.09 (asymmetry 0.92) at Pt. That isn't given as a value, since it's what is left of large parts that cancel, on which our codes have disagreed.", "Where the asymmetry is near 1, Vzz's sign and axis say little."]}, "run_times": {"this_property": ["r²SCAN+rVV10 single point with electric field gradients (11 atoms, 200 k-points): 11 s on 16 vCPUs (Intel Xeon)."]}}